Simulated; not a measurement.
{"material": "amorphous Ge₁₉Te₈₁", "nominal_atomic_percent": {"Ge": 19.0, "Te": 81.0}, "how_its_cells_were_made": "A learned potential (a NEP) cooled 6 melts of about 100 atoms (starting temperature 1200 K) at 0.7 K/ps, under 0.3 GPa, and another, PET-MAD, annealed them. VASP, in r²SCAN+rVV10 without spin, then relaxed each glass's atoms and volume at 0 K. The melts were cooled under a load, which was chosen to bring six trial glasses near their measured densities. So fast a quench leaves more disorder than a real glass has, and the composition may really crystallise or unmix.", "cell": "Number 6 of 6. One cell's values scatter about the glass's.", "atoms_in_the_cell": {"Ge": 19, "Te": 81}, "structure": {"method": "A learned potential's quench, last relaxed in r²SCAN+rVV10 by our DFT code.", "cubic_cell_side_angstrom": 15.301, "positions_angstrom": {"Ge": [[3.43, 10.01, 12.14], [2.3, 1.09, 7.08], [6.88, 4.62, 5.66], [3.74, 12.87, 2.57], [15.16, 9.85, 8.26], [15.01, 5.99, 9.99], [0.6, 9.28, 4.66], [5.93, 9.51, 2.58], [12.71, 11.22, 9.94], [1.5, 7.49, 13.53], [8.41, 6.92, 2.88], [14.66, 1.93, 4.44], [8.51, 3.1, 13.37], [12.76, 6.72, 3.64], [5.02, 8.18, 4.5], [11.68, 15.01, 5.81], [8.09, 14.78, 14.74], [13.44, 1.98, 8.6], [2.2, 2.65, 8.99]], "Te": [[15.03, 5.45, 3.61], [0.1, 15.18, 7.9], [4.16, 14.75, 7.89], [1.07, 11.82, 5.16], [11.63, 15.2, 8.39], [4.32, 9.32, 6.72], [3.91, 2.38, 0.41], [14.55, 6.2, 13.73], [13.2, 9.39, 4.11], [8.98, 7.82, 14.12], [5.11, 11.35, 0.91], [14.02, 14.79, 14.66], [14.29, 9.04, 0.58], [9.33, 14.44, 12.45], [8.59, 1.83, 0.37], [11.81, 8.87, 6.53], [6.13, 1.38, 7.9], [12.3, 10.34, 14.47], [4.51, 3.44, 9.85], [6.62, 12.65, 11.28], [8.92, 12.73, 0.87], [10.19, 10.85, 10.29], [12.33, 2.47, 13.46], [11.26, 3.53, 9.75], [12.33, 5.95, 9.2], [0.8, 12.13, 11.42], [3.31, 6.48, 15.17], [9.48, 7.56, 9.46], [1.95, 4.33, 0.89], [1.22, 12.97, 1.96], [2.01, 8.52, 2.58], [10.63, 4.63, 13.49], [5.18, 7.04, 8.13], [7.35, 10.72, 7.3], [6.77, 13.64, 4.26], [8.75, 3.78, 7.39], [0.11, 4.27, 11.93], [1.98, 1.97, 4.6], [13.02, 3.22, 6.13], [8.6, 1.51, 11.28], [4.38, 4.8, 6.46], [1.22, 9.95, 14.4], [7.45, 7.24, 5.36], [13.25, 11.52, 7.36], [2.6, 7.62, 11.15], [7.91, 15.11, 6.27], [14.1, 14.7, 4.81], [13.61, 13.33, 11.19], [5.05, 15.2, 2.69], [1.14, 1.08, 14.91], [6.91, 9.31, 9.72], [1.63, 11.75, 8.85], [11.7, 6.49, 1.29], [5.43, 14.58, 14.58], [10.07, 8.84, 2.35], [10.85, 2.01, 4.87], [11.0, 6.3, 5.52], [14.1, 9.04, 10.5], [10.55, 12.82, 4.89], [7.99, 5.25, 9.62], [11.3, 8.45, 12.72], [6.41, 4.67, 13.22], [1.02, 0.82, 10.44], [4.59, 11.12, 9.93], [12.04, 1.0, 0.54], [9.27, 12.56, 8.24], [6.47, 7.35, 1.19], [6.97, 3.42, 3.38], [9.47, 4.59, 2.44], [4.29, 2.94, 12.85], [11.29, 13.27, 2.19], [0.57, 4.43, 7.96], [5.12, 14.88, 11.85], [7.61, 10.18, 13.54], [3.9, 12.16, 5.08], [5.52, 8.47, 12.67], [2.1, 13.81, 14.72], [13.91, 3.22, 2.25], [0.64, 7.8, 6.84], [3.2, 6.38, 4.07], [8.09, 10.39, 3.8]]}}, "density": {"method": "The volume that VASP's r²SCAN+rVV10 gave after the learned potential's quench.", "known_error": "It was about 4% under the measured density in 32 chalcogenide glasses and films.", "g_per_cm3": 5.43}, "thermal_conductivity": {"method": "Calculated by the harmonic theory of Allen and Feldman, in r²SCAN+rVV10 without spin, by our plane-wave PAW DFT code. That relaxed the cell's atoms again at its volume, to 0.003 eV/Å, and found its force constants by perturbation theory, at 300 eV and Γ. They were interpolated to 4×4×4 wavevectors. The long-ranged forces of the Born charges are left out in this cell, where the filled and empty levels at that k-point, which may be a defect's, lie within 0.5 eV, and the levels there are smeared by 0.05 eV. A mode's diffusivity sums its couplings to the others by the heat flux, and we gave that sum's delta function a Gaussian's standard deviation of 0.26 meV, which is four spacings of the lower half of the modes. The modes have Bose–Einstein statistics, and the structure is frozen at every temperature. Anharmonicity, the long free paths of sound waves, any electrons' heat and a film's interfaces are left out.", "known_error": "It usually reads low, and it failed its check on changes. For about 35 chalcogenide glasses and films at room temperature, it gave a median of about 0.75 of the measured value, and 0.6 to 1.15 for eight in ten. Most bulk selenides read about 0.7, as did Ge₂Sb₂Te₅, the best-measured film, while one laboratory's films and two Te-rich glasses mostly read high. It followed the changes among bulk Ge–Ga–Se glasses, but among like tellurides it did worse than assuming none. Other temperatures are unchecked, and many such glasses soften or crystallise below 600 K.", "cautions": ["Some of these results are doubtful; see the notes after them."], "at_300_k_w_per_m_k": 0.121, "along_x_y_and_z_at_300_k_w_per_m_k": [0.142, 0.111, 0.108], "by_temperature_w_per_m_k": {"100 K": 0.115, "150 K": 0.118, "200 K": 0.12, "250 K": 0.12, "300 K": 0.121, "400 K": 0.121, "500 K": 0.121, "600 K": 0.121}, "notes_on_the_results": {"cautions": ["In this cell, some interpolated modes away from Γ are imaginary, and are left out."]}}, "run_times": ["r²SCAN+rVV10 relaxation, perturbation theory and Allen–Feldman sums in our DFT code (100 atoms): 3,062 s on 16 vCPUs (AMD EPYC)."]}